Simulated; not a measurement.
{"formula": "Ba2InBiO", "space_group": "P2_1/m", "property": "refractive index and optical absorption", "method": {"name": "r²SCAN+rVV10 by independent particles, moved to HSE06's gap, without excitons, local fields, phonons or spin–orbit coupling", "program": "dft", "known_error": "In our tests on 54 crystals with direct gaps over 1.2 eV, it missed the refractive index measured below the gap by 3% on average, while Abbe numbers were about a quarter too high, and absorption near the edge was often only half the measured."}, "notes": ["If p, d or f levels of Bi form a band edge, spin–orbit coupling mixes them, which can shrink the spread between polarisations.", "Coordinates of k are in the reciprocal axes of the conventional cell.", "The remaining notes are on the crystal's structure and ground state.", "Without spin–orbit coupling, the gap in r²SCAN+rVV10 of a compound of Pb, Bi or Po can be far wider than the real one, as it is in PbTe and Bi₂Te₃."], "caution": "Some of these results are doubtful; see the notes after them.", "values": {"refractive_index_at_long_wavelengths": 3.35, "electronic_permittivity": 11.2, "refractive_index_at_589_nm": 3.54, "refractive_index_at_589_nm_by_polarisation": {"at 39° from c": 2.93, "at 24° from a": 3.53, "along b": 4.08}, "birefringence_at_long_wavelengths": 0.727, "birefringence_at_589_nm": 1.153, "abbe_number": null, "onset_of_direct_absorption_at_1_per_μm_eV": 0.6, "onset_above_band_gap_eV": 0.18, "onset_of_direct_absorption_at_10_per_μm_eV": 1.47, "direct_absorption_at_589_nm_per_μm": 28, "efficiency_of_an_ideal_solar_cell_0.5_μm_thick_by_direct_absorption_percent": 9.7}, "structure": {"cell": {"a": 7.121, "b": 4.628, "c": 10.304, "beta": 104.8}, "sites": [["Ba", "2e", 0.1783, 0.25, 0.3962], ["Ba", "2e", 0.7046, 0.25, 0.9092], ["In", "2e", 0.6467, 0.25, 0.3309], ["Bi", "2e", 0.1771, 0.25, 0.7964], ["O", "2e", 0.3469, 0.25, 0.2157]], "relaxed_in": "r²SCAN+rVV10", "starting_structure": "a calculated one from the Alexandria database"}, "ground_state": {"method": "r²SCAN+rVV10", "program": "dft", "energy_above_hull_meV_per_atom": 51, "magnetic_order": "none"}, "notes_on_the_results": {"notes": ["Every transition is moved up by 0.12 eV, which makes the least direct gap 0.59 eV, as in HSE06. The band gap in HSE06 is 0.42 eV, and without phonons nothing is absorbed between the two.", "The transition across r²SCAN+rVV10's least direct gap, at the zone-boundary point k = (0.5, 0, −0.5), is allowed: its Kane energy 2|p|²/m is 1.22 eV, as a mean over polarisations.", "Some polarisation reaches 1 per μm at 0.59 eV, and each has done so by 0.99 eV. But they don't all reach it at once until 1.26 eV.", "Up to 8 eV, the mean ε₂, smoothed by 0.1 eV, has peaks of 11 at 2.3 eV and 11 at 3.0 eV.", "Light of 589 nm lies above the direct gap, so the index there is the real part of a complex one, which we haven't tested and which can change fast with the wavelength. The mean index doesn't rise from 656 nm to 486, where it is 3.51 and 2.95, so it has no Abbe number.", "Sunlight (AM1.5G) offers 66.8 mA/cm² above the band gap of 0.42 eV, of which a film 500 nm thick on a mirror, with no reflection at its front, absorbs 60.7 by direct transitions. With only the radiative loss of a perfect absorber with that gap, a film's efficiency would be 9.7%.", "Spin–orbit coupling, which is left out, narrows the least direct gap by 0.17 eV, and may move the onsets by as much. A solar cell's efficiency could be far from this one.", "The onsets share the error of HSE06's gap. In our tests on 27 semiconductors to which it gave under 1 eV, HSE06 missed the measured gap by 0.2 eV on average."]}, "run_times": {"this_property": ["HSE06 single point with band energies, 2 runs (10 atoms, 50 k-points): 26 s (bands at 5 k-points) and 32 s (bands at 6 k-points) on 16 vCPUs (AMD EPYC).", "r²SCAN+rVV10 single point with independent-particle optics (10 atoms, 100 k-points, 50-point k-mesh for the optics, 131 bands, k·p interpolation between the k-points): 66 s on 4 vCPUs (AMD EPYC).", "r²SCAN+rVV10 single point with independent-particle optics (10 atoms, 100 k-points, 1 k-point for the optics, 34 empty bands): 41 s on 4 vCPUs (AMD EPYC).", "Together these used 23 vCPU-minutes."]}}